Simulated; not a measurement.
{"formula": "NH4HS2O7", "space_group": "P2_1/c", "property": "Bader charges", "method": {"name": "r²SCAN+rVV10, with Bader's analysis of the density", "program": "our DFT code", "known_error": "In our tests on over 100 crystals, our DFT code's and VASP's mean charges of an element differed by 0.01 e in the median, and by about 0.3 e at most, in perchlorates, where our DFT code's match a calculation with all the electrons."}, "notes": ["Sites are numbered by element in the order of the structure's list, and are given only where an element's atoms differ by 0.05 e or more.", "A Bader charge is not an oxidation state: in a salt it's usually smaller, and in an alloy it also counts how the atoms share the space.", "Our own script averages the atoms' charges, and gives any maximum of the density on a bond between two like atoms of a non-metal or metalloid to those atoms.", "The remaining notes are on the crystal's structure and ground state.", "In a crystal of molecules, the gap in r²SCAN+rVV10 was typically 35 to 45% narrower than by G₀W₀ in our tests."], "values": {"mean_charges_e": {"N": -1.15, "H": 0.54, "S": 3.96, "O": -1.36}, "charges_of_unlike_sites_e": {"H1": 0.51, "H2": 0.51, "H3": 0.51, "H4": 0.5, "H5": 0.69, "O1": -1.39, "O2": -1.39, "O3": -1.38, "O4": -1.37, "O5": -1.26, "O6": -1.37, "O7": -1.34}, "mean_basin_volumes_Å3": {"N": 14.6, "H": 2.3, "S": 3.8, "O": 16.8}}, "structure": {"cell": {"a": 7.222, "b": 10.592, "c": 8.425, "beta": 106.75}, "sites": [["N", "4e", 0.1677, 0.2064, 0.0354], ["H", "4e", 0.086, 0.2569, 0.6056], ["H", "4e", 0.0855, 0.1477, 0.9463], ["H", "4e", 0.2145, 0.2207, 0.4769], ["H", "4e", 0.2832, 0.1592, 0.1103], ["H", "4e", 0.3909, 0.5472, 0.2135], ["S", "4e", 0.1826, 0.5581, 0.8895], ["S", "4e", 0.4137, 0.6041, 0.6702], ["O", "4e", 0.0176, 0.6268, 0.7896], ["O", "4e", 0.1939, 0.0726, 0.3471], ["O", "4e", 0.2263, 0.5866, 0.0647], ["O", "4e", 0.2356, 0.6018, 0.5413], ["O", "4e", 0.3753, 0.6263, 0.8465], ["O", "4e", 0.4397, 0.194, 0.8301], ["O", "4e", 0.4946, 0.032, 0.1839]], "relaxed_in": "r²SCAN+rVV10", "starting_structure": "a calculated one from the Materials Project"}, "ground_state": {"method": "r²SCAN+rVV10", "program": "our DFT code", "energy_above_hull_meV_per_atom": 4, "magnetic_order": "none"}, "run_times": {"this_property": ["Our DFT code, r²SCAN+rVV10 single point with Bader charges (60 atoms, 60 k-points): 22 s on 16 vCPUs (AMD EPYC)."]}}